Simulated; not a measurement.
{"formula": "MgGeO3", "space_group": "Pbca", "property": "self-trapping of a carrier as a small polaron", "of": {"carrier": "electron"}, "method": {"name": "r²SCAN supercell at one k-point, searched from several distortions in PBEsol, with the carrier's self-interaction avoided by taking its energy from an orbital of the distorted, neutral cell and its forces from a run with a twentieth of it, and corrected for the cell's size", "program": "VASP 6.6.1, with our DFT code for the permittivities, and pydefect 0.10.1 for the correction", "known_error": "In 34 cases in oxides and halides, of which only three were free holes, it agreed with measurement on whether a carrier traps itself."}, "notes": ["A starting distortion around a single atom was calculated for Ge, and for no other element.", "The remaining notes are on the crystal's structure and ground state.", "A real form can lie above another if it is made at high pressure or temperature. DFT can also misrank two forms, as r²SCAN puts rutile above anatase, and hcp Co above bcc.", "The gap in r²SCAN is typically 20 to 30% too narrow, by our tests."], "caution": "The crystal's structure or ground state is in some doubt; see the notes after the results.", "structure": {"cell": {"a": 5.344, "b": 18.852, "c": 8.947}, "sites": [["Mg", "8c", 0.1506, 0.1233, 0.1569], ["Mg", "8c", 0.1583, 0.1222, 0.5115], ["Ge", "8c", 0.0406, 0.7293, 0.6547], ["Ge", "8c", 0.1939, 0.0278, 0.8398], ["O", "8c", 0.0195, 0.6791, 0.1596], ["O", "8c", 0.0335, 0.6871, 0.4853], ["O", "8c", 0.1283, 0.5557, 0.678], ["O", "8c", 0.1616, 0.1931, 0.7085], ["O", "8c", 0.1696, 0.5696, 0.988], ["O", "8c", 0.184, 0.5647, 0.3379]], "relaxed_in": "r²SCAN", "starting_structure": "a calculated one from the Materials Project"}, "values": {"trapping_energy_eV": 0.0}, "ground_state": {"method": "r²SCAN", "program": "our DFT code", "energy_above_hull_meV_per_atom": 6, "magnetic_order": "none"}, "notes_on_the_results": {"notes": ["The supercell has 160 atoms, and its images lie 10.4 Å apart. In that cell, at one mean-value k-point, away from Γ, VASP relaxed three starting distortions with PBEsol, and then with r²SCAN the lowest that stayed localised. In r²SCAN, at that k-point, the undistorted cell's lowest empty orbital is 61% on O, 32% on Ge and 6% on Mg, counting only what lies within spheres about the atoms, which would miss much of it if it is s-like. The electron's level is the energy of the lowest empty orbital of the distorted, neutral cell.", "A localised electron is only metastable, and costs 0.03 eV more than a free one at the conduction-band bottom. So the trapping energy is given as 0, though that cost is within this method's error. Its level lies 1.80 eV below that edge, and the distortion costs 1.83 eV.", "35% of its orbital is on one Ge, with 49% in all on four O nearby. The Ge's 4 bonds to O, of 1.72 to 1.82 Å, lengthen by between 0.06 and 0.23 Å.", "These energies already include pydefect's correction for the cell's small size, mostly for the ions' polarisation beyond it. It lowers the electron's energy by 0.26 eV and deepens its level by 0.52 eV, but those parts depend on the supercell, and only the totals belong to the crystal. The correction uses a high-frequency permittivity of 3.1, and a static permittivity of 7.6 to 8.0 by axis.", "The remaining notes are on the crystal's structure and ground state.", "The crystal lies 6 meV per atom above another structure of this formula, a measured one (COD 9000963) in space group C2/c."]}, "run_times": {"this_property": ["Our DFT code, r²SCAN single point (80 atoms, 12 k-points): 13 s on 16 vCPUs (AMD EPYC).", "Our DFT code, r²SCAN DFPT Γ-point phonons, permittivity and Born charges with their ground state (80 atoms, 12 k-points, further k-points of its own for the field's response): 18 min on 16 vCPUs (Intel Xeon).", "pydefect, finite-size charge corrections, 4 runs: 4 to 11 s each on 4 vCPUs (AMD EPYC), summing to 26 s."]}}